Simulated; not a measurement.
{"step": "CHCHCHCHCHCC* → CCHCHCHCHCC* + H*", "face": "Mo(110)", "about": "Part of a network of reactions for the thermal atomic layer deposition of Mo on itself. The slab was cut from the crystal at rev-vdW-DF2's lattice (a = 3.149 Å), and is 6.7 Å thick, with its lowest 50% of atoms held. In rev-vdW-DF2's tests of this slab with Cl, CO and an adatom, a finer k-mesh than the energies' moved an energy of adsorption by up to 0.03 eV (1.5%), a wider cell (where the site was the same) by 0.02 eV (0.8%), and more held layers by 0.02 eV (0.9%), where the percentages are of those energies' mean size. ", "method": "Plane-wave PAW DFT in our DFT code. rev-vdW-DF2 made the structures and vibrations, from starts that learned potentials proposed, and r²SCAN+rVV10, optB88-vdW and RPBE are single points on those structures. optB88-vdW is close kin to rev-vdW-DF2, so their agreement shows little, and RPBE has no dispersion, so it binds large fragments too weakly. A star marks what is adsorbed. Each fragment is alone in its cell on a clean face, where a film that grows is crowded and rough. Energies are electronic, with no zero-point energy unless they say so. The slab is Mo64, with its lowest 32 atoms held, in a cell of 1.12 nm² by 22.5 Å, with a dipole correction. Its k-mesh is 2×2 shifted for structures and 3×3 for energies, which are extrapolated from a Gaussian smearing of 0.2 eV. Each energy had a search for lower electronic states. rev-vdW-DF2's also tested for a magnet, and the other methods have spin only where it found one. Wavenumbers are with the slab held still, so by the reduced mass the stretch of a bond to one of its atoms is too low, by up to about half where that atom is much the lighter. Reactants and products are each at their lowest found, and apart, from runs that aren't among those timed here. Atoms count as bonded within 1.22 times the sum of their covalent radii plus 0.1 Å, and hollows of different stacking aren't told apart.", "search": "The learned potential PET-MAD began 18 scans and 40 guesses with the bonds half made, and refined the lowest, which it also tried at 24 other places. Another learned potential climbed from 32 copies of the lowest tops. DFT tried 4 of the lowest paths, and a lower one may exist. Moves between sites and conformers are taken to be faster than the step. One calculator jumped between all these structures, which is the likely cause of any warning on its trajectory's energy.", "known_errors": ["Against 15 barriers of small molecules on Ru, Rh, Ir and NiAl, derived from measurements (three are those of functionals that match molecular beams, one of them RPBE), the mean absolute error was 0.41 eV (46% of the mean size) in rev-vdW-DF2, 0.50 (55%) in r²SCAN+rVV10, 0.35 (39%) in optB88-vdW and 0.16 (18%) in RPBE. On average rev-vdW-DF2 put the 7 from the gas 0.56 eV (77%) too low, the 5 splittings on the surface 0.29 eV (31%) too low and the 3 recombinations 0.28 eV (22%) too high. In rev-vdW-DF2, 29 differences between them of over 0.2 eV (0.87 on average) were 58% off, and 86% had the right sign. So rev-vdW-DF2 missed our pass mark (0.2 eV and 25%, with differences under 50% off and 85% right in sign). RPBE met it. Trends between faces are barely tested. No measured case had a halogen, a precursor or a large ligand, or was on Mo or a silicide.", "A random 162 steps were searched again on PET-MAD alone, about three times as hard and from another seed. In rev-vdW-DF2 its top was over 0.1 eV lower (about 14% of a typical barrier) in 24, and that much higher in 11. Only 10 of the lower ones were converged saddles that lead to the products, and those were at most 0.5 eV lower.", "As a test of the program alone, VASP made r²SCAN+rVV10 single points on the same structures for 1099 steps of smaller fragments without spin. Its barriers differed from our DFT code's by a mean 0.004 eV (0.6% of their mean size), and by at most 0.03."], "outcome": "The top is a saddle that was converged on DFT's forces, with a negative curvature along its mode. DFT relaxations from its two sides gave the structures before and after it. Those could stop at 0.05 eV/Å, so either may be a shelf and no true minimum.", "top_above_the_reactants_eV": {"rev-vdW-DF2": 0.53, "r²SCAN+rVV10": 0.53, "optB88-vdW": 0.53, "RPBE": 0.55, "range": "0.02 eV, 4% of their mean size (0.00 eV without RPBE)"}, "reaction_energy_eV": {"rev-vdW-DF2": -0.34, "r²SCAN+rVV10": -0.42, "optB88-vdW": -0.34, "RPBE": -0.34, "range": "0.08 eV, 22% of their mean size (0.08 eV without RPBE)", "signs": "agree"}, "rates": {"about": "By transition-state theory, at kT/h over the highest in free energy of the top and the two sides, with no tunnelling, diffusion or count of equivalent paths. Where two fragments meet, a constant is per site, and is to be multiplied by both coverages. The adsorbate's atoms vibrate harmonically on a rigid slab, with imaginary modes and those under 50 cm⁻¹ raised to that, which understates the entropy of what is loosely bound.", "°C": [200, 300, 400], "forward": {"rev-vdW-DF2_zero_point_change_to_the_top_eV": -0.08, "rev-vdW-DF2_prefactor_over_the_top_at_300_°C_per_s": "7.1e+12", "log10_rate_constant_per_s": {"rev-vdW-DF2": [8.1, 8.9, 9.5], "r²SCAN+rVV10": [8.0, 8.9, 9.5], "optB88-vdW": [8.0, 8.9, 9.5], "RPBE": [7.9, 8.8, 9.4], "range": [0.2, 0.1, 0.1], "range_without_RPBE": [0.1, 0.0, 0.0]}}, "backward": {"rev-vdW-DF2_zero_point_change_to_the_top_eV": -0.02, "rev-vdW-DF2_prefactor_over_the_top_at_300_°C_per_s": "9.6e+12", "log10_rate_constant_per_s": {"rev-vdW-DF2": [4.0, 5.6, 6.7], "r²SCAN+rVV10": [3.0, 4.8, 6.1], "optB88-vdW": [3.8, 5.5, 6.6], "RPBE": [3.8, 5.4, 6.6], "range": [1.0, 0.8, 0.6], "range_without_RPBE": [1.0, 0.8, 0.6]}}}, "in_rev-vdW-DF2": {"apart": {"CHCHCHCHCHCC*": "C to 3 Mo (×3); C to 1 Mo (×2); C to 2 Mo (×2)", "CCHCHCHCHCC*": "C to 3 Mo (×3); C to 1 Mo (×3); C to 2 Mo", "H*": "H to 3 Mo"}, "along_the_path": {"before": {"eV_against_the_top_on_the_structures_mesh": -0.56, "parting_C11–H12_Å": 1.14, "bonded": "C to 3 Mo (×3); C to 1 Mo (×3); C to 2 Mo; H to 1 Mo (×2)"}, "top": {"eV_against_the_top_on_the_structures_mesh": 0.0, "parting_C11–H12_Å": 1.73, "bonded": "C to 3 Mo (×3); C to 1 Mo (×3); C to 2 Mo; H to 1 Mo"}, "after": {"eV_against_the_top_on_the_structures_mesh": -0.9, "parting_C11–H12_Å": 2.91, "bonded": "C to 3 Mo (×3); C to 1 Mo (×3); C to 2 Mo; H to 3 Mo"}}, "at_the_top": {"bonds_to_the_slab_Å": {"C1–Mo(s)": [2.02, 2.2, 2.2], "C2–Mo(s)": [2.2, 2.27, 2.44], "C3–Mo(s)": [2.42], "C5–Mo(s)": [2.44], "C7–Mo(s)": [2.36, 2.66], "C9–Mo(s)": [2.23], "C11–Mo(s)": [2.08, 2.17, 2.22], "H12–Mo(s)": [1.77]}, "own_bonds_Å": {"C1–C2": 1.39, "C2–C3": 1.42, "C3–C5": 1.4, "C5–C7": 1.46, "C7–C9": 1.45, "C9–C11": 1.43}, "bader_charge_e": -2.56, "bader_charges_e": {"C1": -0.76, "C2": -0.52, "C3": -0.05, "C5": -0.13, "C7": -0.24, "C9": -0.12, "C11": -0.71}, "work_function_eV": {"clean": 4.84, "with_it": 4.47}, "d_band_centre_of_the_bonded_atoms_when_clean_eV": -0.21, "largest_move_of_a_slab_atom_Å": 0.2, "wavenumbers_cm-1": "869i 144 209 240 260 320 354 384 399 402 446 481 499 539 553 584 699 752 792 878 886 961 1034 1077 1169 1171 1210 1313 1332 1432 1471 1656 2643 3009 3030 3052", "structure_Å": "C1 0.00 0.00 1.35; C2 -1.00 0.93 1.62; C3 -2.09 1.19 2.49; H4 -2.52 0.35 3.04; C5 -2.78 2.41 2.49; H6 -3.74 2.43 3.01; C7 -2.29 3.71 2.03; H8 -1.19 3.90 2.16; C9 -3.19 4.84 2.20; H10 -4.08 4.73 2.84; C11 -2.98 6.01 1.42; H12 -4.46 6.81 1.81; Mo(s) -1.56 -0.85 0.05; Mo(s) 1.28 -0.90 0.09; Mo(s) 0.29 1.74 0.03; Mo(s) -2.56 1.69 0.17; Mo(s) -3.38 4.33 0.03; Mo(s) -0.59 4.24 0.06; Mo(s) -4.39 6.92 0.03; Mo(s) -1.58 6.80 0.10"}}, "run_times": ["a search for a fragment's poses with the learned potential PET-MAD (76 atoms): 517 s on 16 vCPUs (AMD EPYC).", "a search for a step's saddles with the learned potential PET-MAD (76 atoms): 464 s on 16 vCPUs (AMD EPYC).", "rev-vdW-DF2 search for a saddle and its ends in our DFT code, with the learned potential PET-MAD choosing the steps, 2 runs (76 atoms): 615 to 1,378 s each on 16 vCPUs (AMD EPYC).", "rev-vdW-DF2 relaxation of a slab in our DFT code (64 atoms): 29 s on 16 vCPUs (AMD EPYC).", "rev-vdW-DF2 single point on a slab in our DFT code, with a search for lower electronic states, 3 runs (64 to 76 atoms): 19 to 362 s each on 16 vCPUs (AMD EPYC).", "r²SCAN+rVV10 single point on a slab in our DFT code, with a search for lower electronic states, 2 runs (64 to 76 atoms): 123 to 196 s each on 16 vCPUs (AMD EPYC).", "optB88-vdW single point on a slab in our DFT code, with a search for lower electronic states, 2 runs (64 to 76 atoms): 37 to 74 s each on 16 vCPUs (AMD EPYC).", "RPBE single point on a slab in our DFT code, with a search for lower electronic states, 2 runs (64 to 76 atoms): 32 to 53 s each on 16 vCPUs (AMD EPYC).", "searches for saddles and their ends with a learned potential, and not DFT (76 atoms): 18 s on one shared H100.", "rev-vdW-DF2 force constants of an adsorbate by finite differences in our DFT code, 2 runs (76 atoms): 666 to 808 s each on 16 vCPUs (AMD EPYC)."]}